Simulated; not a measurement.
{"formula": "SrZrF6", "space_group": "Cmme", "property": "Bader charges", "method": {"name": "r²SCAN, with Bader's analysis of the density", "program": "our DFT code", "known_error": "In our tests on over 100 crystals, our DFT code's and VASP's mean charges of an element differed by 0.01 e in the median, and by about 0.3 e at most, in perchlorates, where our DFT code's match a calculation with all the electrons."}, "notes": ["A Bader charge is not an oxidation state: in a salt it's usually smaller, and in an alloy it also counts how the atoms share the space.", "Our own script averages the atoms' charges, and gives any maximum of the density on a bond between two like atoms of a non-metal or metalloid to those atoms.", "The remaining notes are on the crystal's structure and ground state.", "The gap of a halide in r²SCAN is typically 25 to 35% too narrow, by our tests."], "structure": {"cell": {"a": 7.55, "b": 10.946, "c": 5.332}, "sites": [["Sr", "4g", 0, 0.25, 0.4531], ["Zr", "4a", 0.25, 0, 0], ["F", "8m", 0, 0.0764, 0.1543], ["F", "16o", 0.1888, 0.1281, 0.7385]], "relaxed_in": "r²SCAN", "starting_structure": "a calculated one from the Materials Project"}, "values": {"mean_charges_e": {"Sr": 1.76, "Zr": 2.9, "F": -0.78}, "mean_basin_volumes_Å3": {"Sr": 16.7, "Zr": 9.2, "F": 14.0}}, "ground_state": {"method": "r²SCAN", "program": "our DFT code", "energy_above_hull_meV_per_atom": 0, "magnetic_order": "none"}, "run_times": {"this_property": ["Our DFT code, r²SCAN single point with Bader charges (16 atoms, 192 k-points): 24 s on 4 vCPUs (AMD EPYC)."]}}